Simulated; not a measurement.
{"formula": "CuAsSe2", "space_group": "Pna2_1", "property": "orbital make-up of the electronic states", "method": {"name": "r²SCAN, with Löwdin's projections of the states", "program": "our DFT code", "known_error": "In our tests on 61 crystals, our DFT code and VASP agreed within 0.05 eV on a centre and 1 point on a share nine times in ten, but another choice of orbitals often changes a share by 10 to 60% of itself, and typically moves a centre by 0.1 eV, or by 0.3 for an early metal's d and 0.7 for a metal's p."}, "notes": ["Our DFT code projects the states on free atoms' orbitals, made orthogonal by Löwdin's method, and our own script averages over energy, so counts and shares are approximate.", "A shell's centre is the mean energy of the middle 80% of its filled states, over all its element's atoms, and its marks are the means around their 10% and 90% points. Its count includes its share of the bonds, so a formally empty shell has one too.", "Energies are from the valence-band top, and states are counted down to −12 eV, or −17 for As 4s, As 4p and Se 4p. A shell may have gaps between its marks, so its centre is a mean and needn't be a level. Weight in a distant band can pull a mark far out, and the centre too.", "The shares of the highest filled and the lowest empty state are means over any states that are degenerate with them. Those within 0.3 eV can differ, since a flatter band nearby can outweigh that state.", "The rest of the states lies in shells that aren't named, such as most elements' outer s, or in no orbital, as between the atoms. Most metals' empty p shells aren't projected on, so their neighbours' counts and shares take in part of that weight.", "These states are calculated without spin–orbit coupling, which would split Se 4p.", "The remaining notes are on the crystal's structure and ground state.", "r²SCAN puts Cu's and Ag's filled d levels too high, so such a compound's gap is typically 0.6 to 1.1 eV too narrow, and can close."], "caution": "The crystal's structure or ground state is in some doubt; see the notes after the results.", "structure": {"cell": {"a": 7.558, "b": 8.042, "c": 6.253}, "sites": [["Cu", "4a", 0.0472, 0.1302, 0], ["As", "4a", 0.1468, 0.6117, 0.0071], ["Se", "4a", 0.0299, 0.1482, 0.3808], ["Se", "4a", 0.1538, 0.6635, 0.3793]], "relaxed_in": "r²SCAN", "starting_structure": "a calculated one from the Alexandria database"}, "values": {"filled_shells": {"Cu 3d": {"electrons_per_atom": 9.7, "centre_eV": -2.19, "lower_mark_eV": -3.8, "upper_mark_eV": -1.0}, "As 4s": {"electrons_per_atom": 1.9, "centre_eV": -10.91, "lower_mark_eV": -15.1, "upper_mark_eV": -3.7}, "As 4p": {"electrons_per_atom": 2.8, "centre_eV": null, "lower_mark_eV": null, "upper_mark_eV": -1.3}, "Se 4p": {"electrons_per_atom": 4.5, "centre_eV": -3.59, "lower_mark_eV": -6.4, "upper_mark_eV": -0.8}}, "shares_within_0.3_eV_of_the_valence_band_top_percent": {"Se 4p": 56, "Cu 3d": 32, "As 4p": 6, "As 4s": 3, "the rest": 3}, "shares_within_0.3_eV_of_the_conduction_band_bottom_percent": {"As 4p": 51, "Se 4p": 32, "Cu 3d": 8, "As 4s": 1, "the rest": 8}, "shares_of_the_highest_filled_state_percent": {"Se 4p": 63, "Cu 3d": 30, "As 4s": 4, "As 4p": 2, "the rest": 2}, "shares_of_the_lowest_empty_state_percent": {"As 4p": 51, "Se 4p": 33, "Cu 3d": 10, "the rest": 6}}, "ground_state": {"method": "r²SCAN", "program": "our DFT code", "energy_above_hull_meV_per_atom": 79, "magnetic_order": "none"}, "notes_on_the_results": {"notes": ["Part of As 4p lies far down, among the s bands, which pull its lower mark down to −10.2 eV, and can pull its centre too, which comes out at −4.20 eV, so neither is given as a value.", "The remaining notes are on the crystal's structure and ground state.", "Another structure of this formula, one built by analogy with a form of CuSbSe₂, in space group Pnma, lies 49 meV per atom below the crystal."]}, "run_times": {"this_property": ["Our DFT code, r²SCAN single point with density of states (16 atoms, 80 k-points, 504-point k-mesh for the density of states): 54 s on 16 vCPUs (AMD EPYC)."]}}